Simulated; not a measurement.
{"material": "P4₂/mnm CoGa₃(111) on P6₃/mmc Zr₂InN(0001)", "family": "joints between two conductors", "design": {"substrate": "Zr2InN", "film": "CoGa3", "fit": 1}, "method": "One abrupt interface between two stoichiometric slabs in vacuum, at 0 K, with the film strained to the substrate. Indices are on the axes of each space group's standard setting. Each crystal was relaxed beforehand in r²SCAN+rVV10 in VASP. The learned potential PET-MAD ranked its faces and endings, and with D3 chose the arrangement, and but for magnetic metals and some other magnets set the film's thinning and inner displacements and each slab's far face, which DFT holds as they are. r²SCAN+rVV10 in our DFT code (PAW, 480 eV, dipole correction) relaxed up to 6 Å on each side of the interface, and the same atoms of each slab alone, for up to three pairs of endings. The values are those of the pair with the highest work of separation less the cost of its two cuts, which is the potential's less what the bare slabs gain in DFT.", "check_against_measurements": {"summary": "The works were compared with published values for 30 pairs. The 6 pairs of solid elements, whose values rest on estimated surface energies, were 0.27 J/m² off (root mean square), but the 24 of a metal on a carbide, nitride or boride, mostly measured as liquid drops and then raised by 28% (the median by which the solid metals' calculated surface energies exceed their liquids' measured surface tensions), were 1.3 J/m² too high on average, and their differences hardly beat predicting none (1.15 against 1.26 J/m²). The work functions of 41 faces, nearly all of elements, were 0.31 eV off, and 0.11 eV too low on average. Works between other compounds, and the distance, are unchecked. About a fifth of the library was added after this comparison: most of its magnets, ordered alloys and semimetals, every crystal of over 24 atoms, and those with Pr, Nd or a noble gas.", "properties": {"work of separation": {"bar": "missed, with an error in a change of 1.18 J/m², against a bar of 0.45 and 1.44 for predicting no change", "least_change_taken_as_resolved": "1.45 J/m²"}, "contact potential": {"bar": "missed, with an error in a change of 0.41 eV, against a bar of 0.30 and 0.82 for predicting no change", "least_change_taken_as_resolved": "0.45 eV"}}}, "warnings": ["Nothing tests how far the two crystals would react in time, or whether this interface could be grown. Other faces, endings or oxygen contents can give very different values."], "substrate": {"formula": "Zr2InN", "space_group": "P6_3/mmc", "lattice_lengths_A": [3.285, 3.285, 14.876], "face": "(0001)", "cells_in_the_ending": 1, "outer_planes_before_relaxing": "Zr, N at 1.3 Å, Zr at 2.5 Å", "on_the_relaxed_bare_face": "each element's outermost atom lies at a depth of 0.0 Å for Zr, 1.2 Å for N and 4.9 Å for In", "bare_work_function_eV": 4.58}, "film": {"formula": "CoGa3", "space_group": "P4_2/mnm", "lattice_lengths_A": [6.161, 6.161, 6.355], "face": "(111)", "cells_in_the_ending": 1, "outer_planes_before_relaxing": "Ga₃, Ga at 0.3 Å, CoGa₂ at 1.1 Å, Co₂Ga₃ at 1.9 Å", "on_the_relaxed_bare_face": "each element's outermost atom lies at a depth of 0.0 Å for Ga and 1.5 Å for Co", "note": "The lattice lengths are the unstrained crystal's, and the bare levels the strained film's.", "bare_work_function_eV": 4.48}, "fit": "1 cell of CoGa₃(111) on 7 of Zr₂InN(0001), with [1-10] along [5-4-10], in 65.4 Å² and 120 atoms; the film is strained by −0.2% and −2.3% in the plane and +0.9% along its normal", "values": {"work_of_separation_J_per_m2": 3.69, "shortest_distance_across_A": 2.72, "contact_potential_eV": -0.1}, "standard_errors": {"work_of_separation_J_per_m2": 0.03, "contact_potential_eV": 0.07, "shortest_distance_across_A": 0.09}, "definitions": {"work_of_separation_J_per_m2": "The energy to part the interface into two relaxed slabs, with the film still strained.", "shortest_distance_across_A": "The shortest distance between an atom of the substrate and one of the film.", "contact_potential_eV": "The film's work function less the substrate's, on the bare faces that join.", "standard_errors": "Rough allowances for tied endings, a field in a slab, charge in r²SCAN's bands or a semimetal's gap on the k-mesh. They aren't statistical, and leave out the method's own error."}, "search": ["the learned potential PET-MAD, with D3's dispersion, relaxed 120 placings of 6 pairs of endings, and has a work of separation of 3.68 J/m² for this one", "Zr₂InN ends, before relaxing and in one cell of its face, in Zr, N at 1.3 Å, Zr at 2.5 Å", "CoGa₃ ends, before relaxing and in one cell of its face, in Ga₃, Ga at 0.3 Å, CoGa₂ at 1.1 Å, Co₂Ga₃ at 1.9 Å"], "other_endings": ["in the same DFT with CoGa₃ ending in CoGa₂, Co₂Ga₃ at 0.9 Å, Ga at 1.1 Å, CoGa₂ at 1.8 Å, which ranks 0.06 J/m² behind: contact potential +0.04 eV and work of separation 3.63 J/m², with a bare work function of 4.62 eV for CoGa₃ and Co–Zr nearest across (its joined cell's furthest atom, of Ga, moved 1.33 Å; less sure, for a rearranged joined cell)", "in the same DFT with CoGa₃ ending in Ga₂, CoGa₂ at 1.0 Å, Co₂Ga₃ at 1.8 Å, Ga at 2.0 Å (the cut goes through a plane of Ga₄, and leaves it partly filled, with Ga₂), which ranks 0.18 J/m² behind: contact potential −0.08 eV and work of separation 3.56 J/m², with a bare work function of 4.50 eV for CoGa₃ and Co–Zr nearest across (its joined cell's furthest atom, of Ga, moved 1.84 Å; less sure, for a rearranged joined cell and a rearranged bare slab)", "another pair of endings ties with the first, in this ranking or in the potential's alone, so its values could have come first"], "bonding": "shortest distance across 2.72 Å (Ga–Zr, the film's atom first); contacts within 1.17 times their covalent radii and 0.7 Å of both atoms' shortest: Ga–Zr 30.6 per nm² at 2.72–3.28 Å, Co–Zr 4.6 per nm² at 3.13–3.30 Å", "structure": {"cell_A": [[-1.643, 8.536, 0.0], [-6.571, -5.69, 0.0], [0.0, 0.0, 40.96]], "symbols": "In Zr N Zr In Zr N Zr In Zr N Zr In Zr N Zr In Zr N Zr In Zr N Zr In Zr N Zr In Zr N Zr In Zr N Zr In Zr N Zr In Zr N Zr In Zr N Zr In Zr N Zr In Zr N Zr Ga Ga Co Ga Co Co Ga Ga Ga Co Ga Ga Ga Ga Ga Ga Ga Ga Co Ga Co Co Ga Ga Ga Co Ga Ga Ga Ga Ga Ga Ga Ga Co Ga Co Co Ga Ga Ga Co Ga Ga Ga Ga Ga Ga Ga Ga Co Ga Co Co Ga Ga Ga Co Ga Ga Ga Ga Ga Ga", "substrate_atoms": 56, "positions_from_the_learned_potential_A": [[-4.93, -0.96, 6.65], [-3.29, -1.9, 9.14], [-4.93, -2.85, 10.36], [-4.93, -0.95, 11.63], [-3.29, -1.9, 14.1], [-4.9, -0.94, 16.6], [-4.91, -2.81, 17.79], [-3.31, -1.89, 19.23], [-6.58, 1.89, 6.65], [-4.93, 0.95, 9.14], [-6.57, -0.0, 10.36], [-6.57, 1.9, 11.63], [-4.93, 0.95, 14.1], [-6.55, 1.88, 16.53], [-6.52, 0.01, 17.82], [-4.91, 0.98, 19.19], [-3.29, 1.89, 6.65], [-1.65, 0.95, 9.14], [-3.29, -0.0, 10.36], [-3.29, 1.9, 11.63], [-1.64, 0.95, 14.1], [-3.28, 1.86, 16.56], [-3.29, -0.02, 17.88], [-1.62, 0.87, 19.07], [-4.93, 4.73, 6.65], [-3.29, 3.79, 9.14], [-4.93, 2.84, 10.36], [-4.93, 4.74, 11.63], [-3.29, 3.79, 14.1], [-4.92, 4.77, 16.53], [-4.93, 2.82, 17.75], [-3.27, 3.79, 18.91], [-6.58, -3.8, 6.65], [-6.57, 3.79, 9.14], [-1.64, 8.54, 10.36], [-6.57, -3.79, 11.63], [-6.57, 3.79, 14.1], [-6.58, -3.79, 16.53], [-8.21, 2.84, 17.74], [-6.56, 3.81, 18.94], [-1.65, 4.73, 6.65], [-6.57, -1.9, 9.14], [-1.64, 2.84, 10.36], [-1.64, 4.74, 11.63], [-6.57, -1.9, 14.1], [-1.62, 4.74, 16.53], [-1.62, 2.81, 17.76], [-6.62, -1.9, 19.07], [-1.65, -0.96, 6.65], [-1.65, 6.64, 9.14], [-3.29, 5.69, 10.36], [-1.64, -0.95, 11.63], [-1.64, 6.64, 14.1], [-1.67, -0.96, 16.56], [-3.32, 5.71, 17.8], [-1.63, 6.63, 18.99], [-5.44, -3.28, 34.31], [-6.57, 2.55, 34.29], [-4.96, 4.26, 34.12], [-2.62, 4.71, 33.98], [-7.48, 0.64, 33.36], [-7.0, -1.86, 33.37], [-3.06, -1.96, 33.84], [-3.86, 2.2, 33.84], [-5.3, -0.24, 33.54], [-3.12, 0.19, 32.84], [-0.93, -0.75, 32.74], [-1.44, 1.86, 32.73], [-5.15, 4.22, 31.86], [-5.63, -2.52, 31.68], [-6.45, 1.75, 31.67], [-1.25, 4.97, 31.5], [-3.83, 1.44, 30.93], [-3.32, -1.24, 30.93], [-1.65, 0.47, 30.58], [-5.99, -4.8, 30.13], [-4.3, -3.1, 29.87], [-5.44, 2.8, 29.86], [-1.58, 2.69, 29.92], [-2.4, 6.96, 29.93], [-3.76, 4.49, 29.64], [-1.53, 4.92, 29.2], [-5.91, -1.71, 28.94], [-6.39, 0.88, 28.95], [-2.0, 0.39, 28.24], [-4.1, 2.21, 28.08], [-3.28, -2.06, 28.07], [-6.21, 4.03, 27.9], [-2.3, 6.14, 27.21], [-1.82, 3.55, 27.19], [-6.67, -0.5, 26.94], [-4.46, -0.06, 26.46], [-2.76, 1.63, 26.26], [-2.26, -1.02, 26.26], [-6.62, 1.73, 26.26], [-5.79, -2.54, 26.26], [-0.57, 0.67, 26.06], [-6.55, 3.95, 25.62], [-4.34, 2.98, 25.29], [-4.86, 5.66, 25.3], [-6.88, -0.53, 24.55], [-2.66, 7.08, 24.34], [-1.71, 2.52, 24.38], [-3.11, 0.21, 24.17], [-5.63, -3.32, 23.71], [-6.85, 2.53, 23.71], [-5.1, 4.22, 23.45], [-2.85, 4.64, 23.3], [-1.25, 6.35, 22.69], [-7.24, -2.01, 22.69], [-3.59, -2.08, 22.45], [-4.54, 2.03, 22.5], [-5.72, -0.47, 21.58], [-3.38, 0.15, 21.76], [-1.34, -1.0, 21.36], [-2.15, 2.23, 21.39], [-4.85, 4.28, 21.09], [-6.08, -3.63, 21.19], [-6.93, 2.24, 21.12], [-1.88, 4.84, 20.98]], "relaxed_positions_A": [[-4.93, -0.96, 6.65], [-3.29, -1.9, 9.14], [-4.93, -2.85, 10.36], [-4.93, -0.95, 11.63], [-3.29, -1.9, 14.1], [-4.9, -0.93, 16.61], [-4.92, -2.8, 17.81], [-3.31, -1.87, 19.24], [-6.58, 1.89, 6.65], [-4.93, 0.95, 9.14], [-6.57, -0.0, 10.36], [-6.57, 1.9, 11.63], [-4.93, 0.95, 14.1], [-6.54, 1.9, 16.56], [-6.52, 0.02, 17.8], [-4.9, 0.99, 19.21], [-3.29, 1.89, 6.65], [-1.65, 0.95, 9.14], [-3.29, -0.0, 10.36], [-3.29, 1.9, 11.63], [-1.64, 0.95, 14.1], [-3.28, 1.88, 16.57], [-3.3, -0.01, 17.88], [-1.64, 0.87, 19.11], [-4.93, 4.73, 6.65], [-3.29, 3.79, 9.14], [-4.93, 2.84, 10.36], [-4.93, 4.74, 11.63], [-3.29, 3.79, 14.1], [-4.92, 4.78, 16.56], [-4.93, 2.82, 17.78], [-3.27, 3.8, 18.93], [-6.58, -3.8, 6.65], [-6.57, 3.79, 9.14], [-1.64, 8.54, 10.36], [-6.57, -3.79, 11.63], [-6.57, 3.79, 14.1], [-6.57, -3.78, 16.55], [-8.22, 2.86, 17.76], [-6.57, 3.82, 18.98], [-1.65, 4.73, 6.65], [-6.57, -1.9, 9.14], [-1.64, 2.84, 10.36], [-1.64, 4.74, 11.63], [-6.57, -1.9, 14.1], [-1.62, 4.76, 16.54], [-1.62, 2.82, 17.77], [-6.61, -1.9, 19.06], [-1.65, -0.96, 6.65], [-1.65, 6.64, 9.14], [-3.29, 5.69, 10.36], [-1.64, -0.95, 11.63], [-1.64, 6.64, 14.1], [-1.65, -0.94, 16.57], [-3.32, 5.72, 17.81], [-1.63, 6.64, 18.97], [-5.47, -3.31, 34.39], [-6.59, 2.52, 34.38], [-4.98, 4.23, 34.2], [-2.64, 4.68, 34.07], [-7.5, 0.61, 33.45], [-7.02, -1.89, 33.45], [-3.09, -1.99, 33.92], [-3.88, 2.17, 33.92], [-5.33, -0.26, 33.63], [-3.14, 0.16, 32.92], [-0.95, -0.78, 32.82], [-1.46, 1.84, 32.81], [-5.17, 4.19, 31.94], [-5.65, -2.54, 31.76], [-6.47, 1.72, 31.75], [-1.27, 4.94, 31.58], [-3.85, 1.41, 31.01], [-3.34, -1.26, 31.01], [-1.67, 0.44, 30.66], [-6.01, -4.82, 30.21], [-4.32, -3.12, 29.95], [-5.46, 2.77, 29.94], [-1.6, 2.66, 30.0], [-2.42, 6.94, 30.01], [-3.78, 4.46, 29.72], [-1.55, 4.89, 29.29], [-5.93, -1.73, 29.02], [-6.41, 0.85, 29.03], [-2.02, 0.36, 28.33], [-4.12, 2.19, 28.16], [-3.3, -2.09, 28.15], [-6.23, 4.0, 27.98], [-2.32, 6.11, 27.29], [-1.84, 3.52, 27.27], [-6.69, -0.52, 27.02], [-4.48, -0.08, 26.54], [-2.78, 1.6, 26.34], [-2.28, -1.04, 26.34], [-6.64, 1.7, 26.34], [-5.81, -2.57, 26.34], [-0.59, 0.64, 26.14], [-6.56, 3.93, 25.69], [-4.35, 2.94, 25.36], [-4.83, 5.61, 25.39], [-6.83, -0.55, 24.6], [-2.72, 7.1, 24.34], [-1.76, 2.39, 24.35], [-3.2, 0.15, 24.24], [-5.63, -3.33, 23.74], [-6.89, 2.54, 23.78], [-5.1, 4.2, 23.52], [-2.84, 4.62, 23.36], [-1.23, 6.34, 22.77], [-7.26, -2.04, 22.74], [-3.6, -2.12, 22.5], [-4.64, 1.88, 22.67], [-5.7, -0.57, 21.57], [-3.38, 0.1, 21.8], [-1.32, -0.99, 21.4], [-2.34, 2.28, 21.38], [-4.84, 4.22, 21.17], [-6.25, -3.7, 21.21], [-6.91, 2.21, 21.16], [-1.85, 4.86, 21.02]], "largest_force_eV_per_A": 0.027}, "run_times": ["structure search with the learned potential PET-MAD and D3 (120 atoms): 568 s on 16 vCPUs (AMD EPYC).", "r²SCAN+rVV10 relaxation of a slab in our DFT code, 7 runs (56 to 120 atoms): 68 to 245 s each on 16 vCPUs (AMD EPYC, Intel Xeon).", "r²SCAN+rVV10 single point of a slab in our DFT code, 7 runs (56 to 120 atoms): 55 to 320 s each on 16 vCPUs (AMD EPYC, Intel Xeon)."]}